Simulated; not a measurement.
{"series": "Knocking atoms off bare amorphous InGaZnO₄, then modified (added HCl: 14 in the cell, or 12.0 per nm²), along the normal", "what_changes": "the kicked atoms", "about": "These values are gathered from the members' own records, and the series may have further members that aren't given here. A pair of members is compared in the methods that have both. The methods disagree on it if two put it in opposite orders, each by more than any stated margin, and it's otherwise too close to tell if one is within that margin. Signs are counted likewise. A percentage is null where the mean size is within the margin. Agreement between methods doesn't show that they're right.", "quantities": [{"quantity": "the frozen removal energy, in eV", "methods_and_checks": ["In VASP, on few k-points. The energy to take the kicked atoms far away with every atom frozen, theirs and the slab's, as single points on the r²SCAN structure. The slab and the free atoms are each neutral, and each the lowest that a few starting spins led to. The other methods start from r²SCAN's electronic states, and only rVV10 has long-range dispersion. Nothing relaxes, so it's more than a desorption energy. It can't be measured."], "members": [{"member": "Ga(OH₂) from atom 92, with 4 bonds to O", "note": "Its own record lists doubts.", "r²SCAN": 14.37, "r²SCAN+rVV10": 14.76, "PBEsol": 14.04, "RPBE": 11.94, "HSE06": 14.66}, {"member": "Zn from atom 83, with 4 bonds to Cl", "note": "Its own record lists doubts.", "r²SCAN": 7.58, "r²SCAN+rVV10": 7.72, "PBEsol": 7.22, "RPBE": 6.03, "HSE06": 7.72}], "agreement": {"margin": 0.1, "all methods": {"on_each_member's_sign": {"agree": 2, "disagree": 0}, "on_each_pair's_order": {"agree": 1, "disagree": 0}}, "r²SCAN+rVV10 against r²SCAN": {"on_each_member's_sign": {"agree": 2, "disagree": 0}, "on_each_pair's_order": {"agree": 1, "disagree": 0}, "mean_difference": 0.265, "mean_absolute_difference_as_percent_of_the_mean_size": 2.4, "mean_absolute_difference_in_changes_between_members_as_percent_of_their_mean_size": 3.7}, "PBEsol against r²SCAN": {"on_each_member's_sign": {"agree": 2, "disagree": 0}, "on_each_pair's_order": {"agree": 1, "disagree": 0}, "mean_difference": -0.345, "mean_absolute_difference_as_percent_of_the_mean_size": 3.1, "mean_absolute_difference_in_changes_between_members_as_percent_of_their_mean_size": 0.4}, "RPBE against r²SCAN": {"on_each_member's_sign": {"agree": 2, "disagree": 0}, "on_each_pair's_order": {"agree": 1, "disagree": 0}, "mean_difference": -1.99, "mean_absolute_difference_as_percent_of_the_mean_size": 18.1, "mean_absolute_difference_in_changes_between_members_as_percent_of_their_mean_size": 13.0}, "HSE06 against r²SCAN": {"on_each_member's_sign": {"agree": 2, "disagree": 0}, "on_each_pair's_order": {"agree": 1, "disagree": 0}, "mean_difference": 0.215, "mean_absolute_difference_as_percent_of_the_mean_size": 2.0, "mean_absolute_difference_in_changes_between_members_as_percent_of_their_mean_size": 2.2}}}]}